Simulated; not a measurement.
{"formula": "Ta2Nb4C3As3", "space_group": "C2/c", "property": "relaxed structure and formation energy", "method": {"name": "r²SCAN", "program": "dft", "known_error": "On compounds other than oxides and halides in our tests, it missed measured formation enthalpies by 0.06 eV per atom and volumes by 1.6% on average. Its competing phases and elements may have used any of our builds. Put on one zero, their energies agreed within 0.13 meV per atom in nine of ten, but about one magnetic run in fifty ended in another state."}, "notes": ["A learned potential took the relaxation's first steps, and DFT finished it. No distortion of lower symmetry was looked for, except any that an order of spins or orbitals brings, so the crystal may be unstable against one.", "The values with spin–orbit coupling rest on a further run, with no atom moved. All the others leave it out.", "The hull is built from a list of measured and predicted phases of these elements, in the same method. Most of those were relaxed by a learned potential and then loosely by DFT, which in a few left the potential's cell as it was.", "In our tests the cohesive energies of 22 transition metals missed by 0.4 eV per atom on average, and a compound carries its elements' errors in proportion.", "The states at the Fermi level are averaged over about 0.1 eV.", "A label such as Nb1 counts that element's sites, in the structure's order.", "The formation energy is relative to bcc Ta, bcc Nb, graphite and black As (not its usual form).", "Our list of phases has no other structure of this formula, so none was compared."], "structure": {"cell": {"a": 10.027, "b": 5.79, "c": 12.307, "beta": 105.75}, "sites": [["Ta", "8f", 0.0539, 0.0852, 0.9062], ["Nb", "8f", 0.1148, 0.4203, 0.0942], ["Nb", "8f", 0.2168, 0.4143, 0.4058], ["C", "4c", 0.25, 0.25, 0], ["C", "8f", 0.081, 0.2433, 0.5], ["As", "4e", 0, 0.5836, 0.25], ["As", "8f", 0.1664, 0.0835, 0.2494]], "relaxed_in": "r²SCAN", "before_relaxation": {"source": "a calculated one from the Open Quantum Materials Database", "space_group": "C2/c", "cell": {"a": 10.006, "b": 5.776, "c": 12.488, "beta": 105.49}, "sites": [["Ta", "8f", 0.0538, 0.0846, 0.9065], ["Nb", "8f", 0.115, 0.4203, 0.0946], ["Nb", "8f", 0.2166, 0.4148, 0.4054], ["C", "4c", 0.25, 0.25, 0], ["C", "8f", 0.0812, 0.2438, 0.5], ["As", "4e", 0, 0.5839, 0.25], ["As", "8f", 0.1662, 0.083, 0.2494]]}}, "values": {"formation_energy_eV_per_atom": -0.729, "energy_above_hull_meV_per_atom": 23, "cohesive_energy_eV_per_atom": 6.82, "band_gap_eV": 0.0, "states_at_fermi_level_per_eV_per_atom": 0.31, "unenhanced_sommerfeld_coefficient_mJ_per_K2_per_mol_of_atoms": 0.74, "density_g_per_cm3": 9.61, "volume_Å3_per_atom": 14.32, "magnetic_order": "none", "formation_energy_with_spin_orbit_eV_per_atom": -0.727, "band_gap_with_spin_orbit_eV": 0.0, "states_at_fermi_level_with_spin_orbit_per_eV_per_atom": 0.31, "dimensions_of_bonding": 3, "is_polar": false, "nearest_neighbours_Å": {"Ta–C": 2.2, "Nb–C": 2.24, "Nb–As": 2.66}, "neighbours": {"Ta": "3 C (2 at 2.20 and 1 at 2.21 Å), 3 As (1 at 2.66, 1 at 2.67 and 1 at 2.68 Å), 8 Nb (2 at 2.95 and 6 at 3.32 to 3.38 Å) and 1 Ta at 2.97 Å [TaC₃As₃ octahedron, angles 77 to 98°]", "Nb1 and Nb2": "3 C at 2.24 Å, 3 As at 2.66 to 2.68 Å, 5 Nb (2 at 2.93 to 2.94 and 3 at 3.32 to 3.38 Å) and 4 Ta (1 at 2.95 and 3 at 3.32 to 3.38 Å) [NbC₃As₃ octahedron, angles 77 to 98°]", "C1": "2 Ta at 2.21 Å and 4 Nb at 2.24 Å", "C2": "2 Ta at 2.20 Å and 4 Nb at 2.24 Å", "As1 and As2": "4 Nb at 2.66 to 2.68 Å and 2 Ta at 2.66 to 2.68 Å"}, "lowest_mixture_of_other_formulas": [{"formula": "Nb3CAs2", "space_group": "P6_3/mmc", "share_of_atoms": 0.5, "formation_energy_eV_per_atom": -0.782, "structure_is_from": "our own calculations"}, {"formula": "TaC", "space_group": "Fm-3m", "share_of_atoms": 0.333, "formation_energy_eV_per_atom": -0.688, "structure_is_from": "the Materials Project"}, {"formula": "NbAs", "space_group": "I4_1md", "share_of_atoms": 0.167, "formation_energy_eV_per_atom": -0.792, "structure_is_from": "the Materials Project"}], "energy_above_that_mixture_meV_per_atom": 23}, "notes_on_the_results": {"notes": ["Through its 3 C and 3 As, Ta shares a face with 1 Ta, edges with 1 Ta and 8 Nb, and corners with 1 Ta (Ta–C–Ta 180°) and 8 Nb. Through its 3 C and 3 As, each Nb shares a face with 1 Nb, edges with 4 Ta and 5 Nb, and corners with 4 Ta and 5 Nb (Nb–C/As–Nb 137 to 180°).", "No lower state came from starting with parallel spins."]}, "run_times": {"relaxation_and_ground_state": ["The learned potential PET-MAD, first guess at the structure, which DFT may not use (24 atoms): 12 s on 4 vCPUs (AMD EPYC).", "r²SCAN single point (24 atoms, 30 k-points, spin-polarised): 30 s on 4 vCPUs (Intel Xeon).", "r²SCAN single point, 4 runs (24 atoms): from 18 s (100 k-points, spin-polarised, light settings) to 51 s (288 k-points) on 16 vCPUs (Intel Xeon), summing to 1.9 min.", "r²SCAN relaxation (24 atoms, 135 k-points, 5 steps): 47 s on 16 vCPUs (Intel Xeon).", "r²SCAN single point with band energies (24 atoms, 144 k-points, bands at 219 k-points): 64 s on 16 vCPUs (Intel Xeon).", "r²SCAN single point with density of states (24 atoms, 64 k-points, 512-point k-mesh for the density of states): 29 s on 16 vCPUs (Intel Xeon).", "r²SCAN+SOC single point with density of states (24 atoms, 64 k-points, 512-point k-mesh for the density of states): 3.3 min on 16 vCPUs (Intel Xeon).", "Together these used 2.0 vCPU-hours."]}}